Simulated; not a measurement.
{"formula": "Sr2Pt2GaAl", "space_group": "Ibam", "property": "Bader charges", "method": {"name": "r²SCAN, with Bader's analysis of the density", "program": "our DFT code", "known_error": "In our tests on over 100 crystals, our DFT code's and VASP's mean charges of an element differed by 0.01 e in the median, and by about 0.3 e at most, in perchlorates, where our DFT code's match a calculation with all the electrons."}, "notes": ["A Bader charge is not an oxidation state: in a salt it's usually smaller, and in an alloy it also counts how the atoms share the space.", "Our own script averages the atoms' charges, and gives any maximum of the density on a bond between two like atoms of a non-metal or metalloid to those atoms.", "Electrons between the atoms, as in an electride, count as an atom's unless the density has a maximum there.", "The values leave out spin–orbit coupling."], "values": {"mean_charges_e": {"Sr": 1.33, "Pt": -2.41, "Ga": 0.38, "Al": 1.78}, "mean_basin_volumes_Å3": {"Sr": 20.8, "Pt": 37.4, "Ga": 15.6, "Al": 8.0}}, "structure": {"cell": {"a": 6.265, "b": 14.232, "c": 6.282}, "sites": [["Sr", "8j", 0.2467, 0.1723, 0], ["Pt", "8j", 0.2439, 0.4103, 0], ["Ga", "4a", 0, 0, 0.25], ["Al", "4b", 0.5, 0, 0.25]], "relaxed_in": "r²SCAN", "starting_structure": "a calculated one from the Alexandria database"}, "ground_state": {"method": "r²SCAN", "program": "our DFT code", "energy_above_hull_meV_per_atom": 33, "magnetic_order": "none"}, "run_times": {"this_property": ["Our DFT code, r²SCAN single point with Bader charges (12 atoms, 320 k-points): 19 s on 16 vCPUs (AMD EPYC)."]}}